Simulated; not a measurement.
{"formula": "Ca2MnGaO5", "space_group": "Ima2", "property": "surface energy and work function", "of": {"face": "(1 1 0)", "terminations": ["Mn, with CaO at 0.40 Å beneath it as cut", "CaO, with 2 O at 0.96 Å beneath it as cut"]}, "method": {"name": "r²SCAN on a slab", "program": "dft", "known_error": "In our r²SCAN tests on four faces of Fe and Ni, work functions were 0.25 to 1.0 eV too low, and Fe's mean surface energy matched measurement; other magnets' are untested."}, "notes": ["The slab was started in the crystal's magnetic order, and no other was tried at the face.", "The surface stress is rough: in our test on one face of a metal, it went from 0.8 to 1.9 N/m with the mesh and the thickness.", "The moments are sizes, for each element's outermost atoms, however deep those lie. Each is within a sphere whose radius is about 0.4 of its atom's shortest bond, so a change in that bond at the face changes the value by that alone.", "The cut breaks 18.9 Ca–O (2.30 to 2.58 Å) and 7.1 Mn–O (1.92 to 2.18 Å) bonds per nm², for the two new faces together.", "The slab's two sides differ, so its energy and stress are their means, and any pair of numbers is in the order of the terminations.", "The slab's atoms weren't shaken in DFT, so any distortion that orders the orbitals at the face may have been missed. In our tests with a U on six faces whose ions have a choice of orbitals, shaking lowered two surface energies, by 12 and 23%.", "The slab is bare and stoichiometric. A learned potential (PET-OMat) chose its cut and starting positions, from which r²SCAN relaxed it, with its middle held. A reconstruction may have been missed, and no other thickness was tried.", "The remaining notes are on the crystal's structure and ground state.", "Without a U, r²SCAN can turn an insulating oxide or halide with moments into a metal.", "r²SCAN can give a metal moments that are too large, or that the real one lacks, and can choose the wrong order."], "caution": "Some of these results are doubtful; see the notes after them.", "values": {"mean_surface_energy_J_per_m2": 1.48, "work_function_eV": [2.95, 4.56], "mean_tensile_surface_stress_averaged_over_directions_N_per_m": 0.6, "outer_atoms_move_out_from_slab_middle_A": [{"Mn": -0.13}, {"Ca": -0.2, "O": -0.03}], "moment_within_spheres_of_topmost_atoms_μB": [{"Mn": 3.6}, {"Mn": 2.35}], "their_moment_within_spheres_in_the_crystal_μB": [{"Mn": 3.29}, {"Mn": 3.29}]}, "structure": {"cell": {"a": 14.921, "b": 5.546, "c": 5.308}, "sites": [["Ca", "8c", 0.1087, 0.0273, 0], ["Mn", "4a", 0, 0, 0.4887], ["Ga", "4b", 0.25, 0.5681, 0.0325], ["O", "4b", 0.25, 0.6219, 0.3859], ["O", "8c", 0.0129, 0.746, 0.2401], ["O", "8c", 0.1432, 0.0703, 0.4537]], "relaxed_in": "r²SCAN", "starting_structure": "a calculated one from the Materials Project", "slab": {"atoms": 36, "thickness_A": 10.4, "surface_cell": {"a": 5.31, "b": 8.39, "gamma": 71.6}}}, "ground_state": {"method": "r²SCAN", "program": "dft", "energy_above_hull_meV_per_atom": 0, "magnetic_order": "ferromagnetic", "kind_of_order_is_decided_in_this_method": false}, "notes_on_the_results": {"notes": ["In r²SCAN+U (U = 1.7 eV on Mn) the crystal is a metal. Here it's relaxed and cut without the U, which our slabs keep only for closed shells, or for magnets with a clear gap. The slab's d or f electrons may still have settled in other orbitals than the crystal's, which isn't checked directly.", "Another cut of this face gives 1.27 J/m², as the mean of its two sides.", "Another cut of this face gives 1.47 J/m².", "The remaining notes are on the crystal's structure and ground state.", "The magnetic order is undecided, since the lowest states are too close to rank with confidence."]}, "run_times": {"this_property": ["The learned potential PET-OMat, first guess at the structure, which DFT may not use (18 atoms): 19 s on 4 vCPUs (AMD EPYC).", "The learned potential PET-OMat, screening and relaxations of candidate slabs, 3 runs (at most 96 atoms): from 2.7 min (1 face) to 5.2 min (12 faces) on 16 vCPUs (AMD EPYC), summing to 11 min.", "r²SCAN relaxation in a fixed cell, 6 runs (spin-polarised, cell with vacuum): from 2.6 min (36 atoms, 49 k-points, 7 steps) to 5.6 min (72 atoms, 20 k-points, 6 steps) on 16 vCPUs (AMD EPYC), summing to 22 min.", "r²SCAN single point, 11 runs (spin-polarised): from 1.8 min (18 atoms, 1,056 k-points) to 6.1 min (72 atoms, 42 k-points, cell with vacuum) on 16 vCPUs (AMD EPYC), summing to 41 min.", "r²SCAN single point with band energies (72 atoms, 44 k-points, bands at 18 k-points, spin-polarised, cell with vacuum): 6.8 min on 16 vCPUs (AMD EPYC).", "Together these used 22 vCPU-hours.", "These runs were for 6 cuts of its faces together."]}}